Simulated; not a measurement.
{"defect": "Ge in place of Ga", "passivant": "H", "place": "3.6 Å into the In₀.₅Ga₀.₅As from interface 1, the upper cation-terminated (001) face of In₀.₅Ga₀.₅As under Al₂O₃", "stack": "Al₂O₃ on cation-terminated In₀.₅Ga₀.₅As(001)", "series": ["H beside an impurity on one Ga site of In₀.₅Ga₀.₅As (at Ga86) in a stack of Al₂O₃ on cation-terminated In₀.₅Ga₀.₅As(001), by the impurity"], "model": "The clean cell has 262 atoms and is 11.8 × 11.7 Å in the plane. It repeats 19 Å of In₀.₅Ga₀.₅As and 13 Å of amorphous Al₂O₃, with no vacuum. The cell is a periodic stack of 19 Å of In₀.₅Ga₀.₅As(001), at its own r²SCAN lattice in the plane, and 13 Å of amorphous Al₂O₃, of about 3.2 g/cm³. The alloy is ordered, with In and Ga in alternate planes that are normal to the interface. The channel's two faces have 19 In–O, 14 Ga–O and 2 Ga–H bonds. The film has just enough oxygen to close every shell. The learned potentials NEP89 and PET-MAD melted the film and cooled it over about 140 ps, with restraints that kept the faces' chosen bonds, the layers and a small dipole, and kept it from crystallising. It was chosen from several such quenches for a clean gap and a weak field in the channel, in r²SCAN. r²SCAN made and undid 12 defects in it, to let it settle, and relaxed its atoms and its period. A real interface has many local structures, and this is only one model. The disorder of so small a cell leaves a built-in field of about 0.5 V/nm in the film, in HSE06, which shifts its levels with depth.", "method": "Plane-wave PAW DFT in our DFT code, with waves that fade out about a cutoff of 510 eV and end at 561, the one k-point (¼, ¼, ¼) and 0.01 eV of Gaussian smearing. The meta-GGA r²SCAN and the screened hybrid HSE06 each relaxed all the atoms, at a fixed lattice. The learned potential PET-MAD, which knows no charge, relaxed 46 starts of the bare defect and 92 with the passivant, and proposed their forms. Rough neutral single points, and then the relaxed states' orbitals, suggested which charges could be stable with the Fermi level between about -0.2 and 1.2 eV on HSE06's scale below. No charge past ±4 was tried, nor past ±2 in a cell that differs from the clean one only by an O atom or an added H. r²SCAN relaxed the likeliest forms, and any that were built by rule, with the charge +3, +2, +1, 0, −1, −2 or −3 when bare and +2, +1 or 0 with the passivant. In each charge that the bare defect or the passivated one held, it also relaxed any new form among the lowest two that another learned potential found from those forms and 32 or more distortions. For the bare and the passivated defect that search had two rounds, whose starts and forms are counted together, repeats included. The second had more and other distortions, and handed up to twice as many forms to r²SCAN. HSE06 relaxed the lowest of them, and further starts. Each charge's lowest state was then solved again with a free spin and a search for lower electronic states. A charge counts only if it stays at the defect, and its periodic images are removed by this study's own solution of Komsa and Pasquarello's model for layered dielectrics. The single points are only of the charges that HSE06 holds. So small a cell can't show a shallow level. A layer's band edges are calculated apart, in the same functional on a k-mesh, and lined up by the potential at its inner atoms. They are the bulk material's, and lack a thin layer's confinement, though a monolayer's are those of the lone sheet. A crystal's have r²SCAN's shift from spin–orbit coupling, which nothing else has, and a glass's lie in the tails of its bands. No energy has vibrations or temperature.", "known_errors": "Against 10 measured activation energies of H₂'s reaction with dangling bonds and of the H's loss, with zero-point terms, HSE06 was 0.35 eV off on average (16% of their size). That missed our marks, but beat predicting no change between like cases. The others' mean misses were: HISS 0.36 eV (17%), r²SCAN 0.39 eV (18%). At the Si and Ge of a channel, its barriers counted from H₂ in the gas were on average 0.33 eV too low (21%), and its energies to free an H atom 0.48 eV too high (18%). Some of the measured barriers count from H₂ dissolved in the oxide, which could move that first error by 0.1 eV (6%) either way. Those are all in Si, SiGe, SiC or SiO₂, and no other material's, passivant's or step's energy was checked. r²SCAN's anharmonic X–H stretches were on average 2.6% from 12 measured ones, some of them on free surfaces. That failed our check, as it did no better between like cases than predicting no change. Against 10 measured levels of dangling bonds at Si and SiC under SiO₂, HSE06 was 0.58 eV off on average (28% of the gap). That failed our check, as it did no better between like cases than predicting no change. On Si its +1/0 levels were on average 0.31 eV too low (28%), and its 0/−1 levels 0.13 eV too high (12%). On SiC those of a C adatom over a second-layer C, which may not be the measured centre, were 2.01 eV too high (62%). Against 46 measured levels of main-group defects in bulk crystals, placed in the middle of such stacks' channels, HSE06 gave a value for 43, and was 0.13 eV off on average (7% of the gap). That missed our marks, but beat predicting no change between like cases. Against 24 measured levels of transition metals placed likewise, HSE06 was 0.18 eV off on average (13% of the gap). That passed our check. Against 9 measured levels in insulators, which are less surely assigned, HSE06 gave a value for 7, and was 0.54 eV off on average (8% of the insulator's calculated gap), mostly too low. That missed our marks, but beat predicting no change between like cases. Against 36 measured valence offsets at insulators, HSE06 was 0.73 eV off on average (36% of their size), mostly too low. That missed our marks, but beat predicting no change between like cases. HSE06's isotropic hyperfine couplings were a median of 22% from 9 measured ones. That missed our marks, but beat predicting no change between like cases. This stack's HSE06 barrier for holes from In₀.₅Ga₀.₅As into amorphous Al₂O₃, as a mean over its interfaces, is 0.50 eV (19%) under one laboratory's measurement. This stack's HSE06 barrier for electrons from the valence edge of In₀.₅Ga₀.₅As into amorphous Al₂O₃, as a mean over its interfaces, is 0.08 eV (2%) under the median of 2 laboratories' measurements. A 4×4 k-mesh moved r²SCAN's formation energies of seven defects by up to 0.03 eV (about 1%) in a stack on Si that is 12 Å wide, and a Si vacancy's by 0.18 eV (about 5%) in one of 11 Å. The search for forms had one round unless the method says two, and it can miss a lower one, above all in a glass. After one round, a harder search put some charge over 0.1 eV lower in r²SCAN in 18 of 70 random defects, by 0.55 eV on average (19% of those formation energies) and up to 1.3. After two, a third round did so in 8 of 50 others, by 0.47 eV on average (23% of those formation energies) and up to 1.0. A state with fewer than two unpaired electrons had our DFT code's light search for lower electronic states, and its standard one lowered none of 180 such states. In 139 defects, VASP's r²SCAN levels on the same structures differed by 0.02 eV on average (0.8% of the first layer's HSE06 gap). In 73 cases drawn at random, a wider search from another seed found a passivated form over 0.1 eV lower in r²SCAN for 21, by up to 3.44 eV (74% of its binding energy). In 69 cases, VASP's r²SCAN binding energy on the same structures differed by 0.03 eV on average (0.5%).", "notes": ["In HSE06's charge +2 the passivant isn't bonded to Ge263, as it is in the rest. A level between the two sorts moves the passivant, which may have a barrier.", "The lone interstitial: In HSE06's charge +1 it brings the new bond As58–H263.", "At a level outside the gap of In₀.₅Ga₀.₅As, one of the two charges would in time give its carrier to those bands. It stays at the defect here, since this thin cell's gap is wider or its own atoms hold it.", "Bare: In HSE06's charge 0 the unpaired carrier is diffuse, with 63% of its spin near the defect and at most 12% on any atom, and the level +1/0 lies near or past a band edge. So that may be a shallow state which this small cell confines, and whose depth it can't give.", "With the passivant: In HSE06's charge +2 the stack has rebonded well beyond the defect, and an atom over 5 Å away has moved by over 1 Å. Its energy and levels include that rearrangement."], "conventions": "Edges, levels and orbitals count from each functional's own valence edge of In₀.₅Ga₀.₅As, where that layer comes nearest to the bare defect, though a lone interstitial inside that layer counts from the edge at its own place. A built-in field makes that edge vary with depth, which moves any energy that changes the charge. A binding energy is what it takes to remove the passivant, and a reaction energy is negative where passivation gives energy off. An energy at an edge or at mid-gap has the Fermi level there in In₀.₅Ga₀.₅As, and each defect in its lowest held charge. Atoms keep their numbers in the clean stack, added ones follow those, and z runs across the layers. Each near atom is at its periodic image nearest the defect, so a bond may cross the cell's edge. An IAO charge is an atom's charge in our DFT code's intrinsic atomic orbitals.", "band_edges_eV": {"HSE06": {"In₀.₅Ga₀.₅As": {"valence": 0.0, "conduction": 0.52}, "amorphous Al₂O₃": {"valence": -2.38, "conduction": 3.05}}, "HISS": {"In₀.₅Ga₀.₅As": {"valence": 0.0, "conduction": 0.84}, "amorphous Al₂O₃": {"valence": -2.89, "conduction": 3.62}}, "TASK": {"In₀.₅Ga₀.₅As": {"valence": 0.0, "conduction": 0.83}, "amorphous Al₂O₃": {"valence": -1.92, "conduction": 4.2}}, "r²SCAN": {"In₀.₅Ga₀.₅As": {"valence": 0.0, "conduction": 0.19}, "amorphous Al₂O₃": {"valence": -1.76, "conduction": 2.61}}, "G₀W₀ from HSE06, in the bulk crystal, on HSE06's scale, with no like correction to the defect's levels": {"known_error": "G₀W₀'s edges aren't shown to be better than the hybrids'. It has no vertex terms or vibrations, its gap of Si is 1.41 eV, or 26% over the 1.12 measured at room temperature, and a start from r²SCAN made seven crystals' gaps 6 to 15% narrower.", "In₀.₅Ga₀.₅As": {"valence": -0.53, "conduction": 0.14}}}, "binding_energy_eV": {"against a free H atom": {"with both in charge +1": {"HSE06": 0.88, "HISS": 0.87, "r²SCAN": 1.05}, "with both in charge 0": {"HSE06": 1.91, "HISS": 1.92}, "at the valence edge": {"HSE06": 1.88, "HISS": 1.99, "r²SCAN": 1.72}}, "against interstitial H, as found at one place 7.3 Å into the In₀.₅Ga₀.₅As": {"at the valence edge, where HSE06 gives that the charge +1": {"HSE06": 0.28, "r²SCAN": 0.23}, "at mid-gap, where HSE06 gives that the charge +1": {"HSE06": 0.28, "r²SCAN": 0.23}, "at the conduction edge, where HSE06 gives that the charge +1": {"HSE06": 0.28, "r²SCAN": 0.23}}}, "reaction_energy_at_mid-gap_eV": {"exchanging atoms with H₂ molecules": {"HSE06": 0.64, "HISS": 0.69, "r²SCAN": 0.71}}, "effect on the gap of In₀.₅Ga₀.₅As": {"bare, it has the charge +1 across the gap, as a fixed charge or an ionised donor; with the passivant, it has the charge +2 across the gap, as a fixed charge or an ionised donor": ["HSE06", "r²SCAN"], "bare, it has the charge +1 across the gap, as a fixed charge or an ionised donor; with the passivant, it has a deep level in the gap": ["HISS", "TASK"]}, "lowest_held_charges_as_the_Fermi_level_rises_through_that_gap": {"bare": {"HSE06": ["+1"], "HISS": ["+1"], "TASK": ["+1"], "r²SCAN": ["+1"]}, "passivated": {"HSE06": ["+2"], "HISS": ["+2", "0"], "TASK": ["+2", "0"], "r²SCAN": ["+2"]}}, "charge_transition_levels_eV": {"bare": {"+1/0": {"HSE06": 1.17, "HISS": 1.4, "TASK": 1.24}}, "passivated": {"+2/+1, which are never the lowest together in HSE06": {"HSE06": 1.0, "HISS": 1.11, "TASK": 0.78, "r²SCAN": 0.67}, "+1/0, which are never the lowest together in HSE06": {"HSE06": 0.14, "HISS": 0.35, "TASK": -0.05, "r²SCAN": -0.02}}}, "agreement_of_the_functionals": {"spread_of_the_binding_energy_at_mid-gap": "0.06 eV, or 4% of HSE06's binding energy", "all_give_the_reaction_with_the_elements_one_sign": true}, "bare_at_mid-gap_in_HSE06": [{"charge": "+1", "net_spin_moment_mu_B": 0, "atoms": [{"atom": "Ge263", "bonds_angstrom": {"As95": 2.425, "As80": 2.462, "As94": 2.466, "As77": 2.468}, "bond_angles_degrees": [104.5, 107.5, 110.1, 110.3, 111.3, 112.8], "iao_charge": 0.27}], "new_bonds_angstrom": {"As77–Ge263": 2.47, "As80–Ge263": 2.46, "As94–Ge263": 2.47, "As95–Ge263": 2.43}, "largest_move_of_a_host_atom_angstrom": {"within 5 Å": 0.07, "beyond": 0.12}, "included_correction_for_periodic_images_eV": 0.05}], "passivated_in_HSE06": [{"charge": "+2", "net_spin_moment_mu_B": 0, "atoms": [{"atom": "Ge263", "bonds_angstrom": {"As95": 2.417, "As80": 2.449, "As77": 2.451, "As94": 2.462}, "bond_angles_degrees": [99.5, 104.7, 111.6, 111.8, 113.9, 114.4], "iao_charge": 0.26}, {"atom": "H264", "bonds_angstrom": {"As94": 1.512}, "iao_charge": 0.03}, {"atom": "As94", "bonds_angstrom": {"H264": 1.512, "Ge263": 2.462, "Ga102": 2.544, "In81": 2.715}, "bond_angles_degrees": [77.9, 82.8, 83.5, 115.8, 116.3, 121.3], "iao_charge": -0.06, "iao_charge_in_the_clean_stack": -0.22}, {"atom": "In97", "bonds_angstrom": {"O109": 2.033, "O107": 2.108, "O112": 2.211, "As91": 2.615}, "bond_angles_degrees": [80.4, 97.4, 110.2, 113.6, 122.0, 135.4], "iao_charge": 1.05, "iao_charge_in_the_clean_stack": 0.81}, {"atom": "In99", "bonds_angstrom": {"O105": 2.118, "O111": 2.13, "As89": 2.549, "As96": 2.819}, "bond_angles_degrees": [84.2, 100.0, 111.1, 112.1, 115.0, 133.9], "iao_charge": 0.87, "iao_charge_in_the_clean_stack": 0.95}, {"atom": "O184", "bonds_angstrom": {"Al202": 1.728, "Al143": 1.8, "Al207": 1.857}, "bond_angles_degrees": [87.9, 129.5, 132.1], "iao_charge": -0.91, "iao_charge_in_the_clean_stack": -0.9}, {"atom": "O112", "bonds_angstrom": {"Al180": 1.798, "Ga100": 1.918, "In97": 2.211}, "bond_angles_degrees": [104.5, 112.6, 137.9], "iao_charge": -0.83, "iao_charge_in_the_clean_stack": -0.86}, {"atom": "Al143", "bonds_angstrom": {"O105": 1.728, "O162": 1.732, "O238": 1.768, "O184": 1.8}, "bond_angles_degrees": [85.8, 95.7, 108.5, 111.7, 116.0, 131.2], "iao_charge": 1.31, "iao_charge_in_the_clean_stack": 1.33}], "new_bonds_angstrom": {"As77–Ge263": 2.45, "As80–Ge263": 2.45, "As94–Ge263": 2.46, "As94–H264": 1.51, "As95–Ge263": 2.42, "In97–O112": 2.21, "Al143–O184": 1.8}, "broken_bonds_angstrom": {"As94–In97": 4.32, "In99–O184": 2.96, "O112–Al143": 2.77}, "largest_move_of_a_host_atom_angstrom": {"within 5 Å": 0.49, "beyond": 1.18}, "included_correction_for_periodic_images_eV": 0.14, "near_atoms_angstrom": {"Ge263": [-1.05, -0.95, 0.67], "As94": [0.18, 0.67, 2.05], "H264": [-0.6, 1.68, 1.24], "As77": [-2.39, 0.6, -0.69], "As80": [0.39, -2.45, -0.63], "In65": [2.03, -0.92, -2.08], "Ga70": [-0.9, 2.04, -2.1], "In81": [2.17, 2.04, 0.81], "As78": [0.47, 3.49, -0.57], "As62": [0.43, 0.54, -3.53], "As73": [3.68, 0.55, -0.66], "As95": [-2.43, -2.18, 2.23], "Ga102": [-1.12, 1.69, 3.98], "In83": [1.83, -3.96, 0.99], "In85": [-3.94, 2.01, 0.95], "Ga72": [-1.02, -3.91, -2.09], "As91": [3.41, -2.19, 2.17], "In69": [-3.97, -0.93, -2.14], "Ga104": [-1.09, -3.8, 3.5], "As89": [3.87, 3.4, 2.27], "In97": [3.22, -1.12, 4.55], "O107": [3.62, 0.95, 4.57], "As96": [0.47, -5.53, 2.62], "O109": [1.84, -1.14, 6.04], "In99": [2.55, 4.83, 3.92], "O162": [1.41, -3.56, 5.77], "Ga100": [4.71, -3.82, 3.45], "O111": [2.64, 3.58, 5.64], "O105": [3.4, -4.99, 4.15], "O112": [4.8, -2.62, 4.94], "Al143": [2.88, -4.47, 5.72], "Al207": [0.99, -4.41, 7.41], "Al180": [-5.82, -2.04, 6.12], "Al202": [2.42, 4.43, 7.18], "O184": [1.96, 5.99, 6.58], "O238": [4.28, -4.5, 6.81]}}, {"charge": "+1", "net_spin_moment_mu_B": 1, "atoms": [{"atom": "Ge263", "bonds_angstrom": {"H264": 1.723, "As95": 2.414, "As80": 2.436, "As94": 2.436}, "bond_angles_degrees": [103.7, 104.1, 104.6, 108.5, 114.3, 119.8], "iao_charge": 0.24}, {"atom": "H264", "bonds_angstrom": {"As77": 1.695, "Ge263": 1.723}, "bond_angles_degrees": [170.3], "iao_charge": -0.04}, {"atom": "As77", "bonds_angstrom": {"H264": 1.695, "Ga70": 2.449, "In69": 2.613, "In85": 2.615}, "bond_angles_degrees": [96.1, 101.0, 101.7, 112.6, 117.2, 122.1], "iao_charge": -0.09, "iao_charge_in_the_clean_stack": -0.17}], "new_bonds_angstrom": {"As77–H264": 1.7, "As80–Ge263": 2.44, "As94–Ge263": 2.44, "As95–Ge263": 2.41, "Ge263–H264": 1.72}, "largest_move_of_a_host_atom_angstrom": {"within 5 Å": 0.58, "beyond": 0.13}, "hirshfeld_spins": {"As77": 0.32, "Ge263": 0.22, "As80": 0.06, "As94": 0.05}, "hyperfine_couplings_MHz": [{"atom": "As77", "isotope": "As-75", "isotropic": 181.1, "principal_values": [52.8, 54.1, 436.4]}, {"atom": "Ge263", "isotope": "Ge-73", "isotropic": -195.6, "principal_values": [-223.4, -182.0, -181.4]}, {"atom": "H264", "isotope": "H-1", "isotropic": -80.7, "principal_values": [-103.1, -102.7, -36.2]}, {"atom": "As80", "isotope": "As-75", "isotropic": 61.6, "principal_values": [41.0, 45.3, 98.3]}], "localised_orbitals": [{"eV": -0.19, "spin": "up", "filling": 1.0, "share_on_the_near_atoms": 0.72, "largest_shares": {"As77": 0.22, "Ge263": 0.14, "H264": 0.12, "As80": 0.06}}, {"eV": 0.76, "spin": "down", "filling": 0.0, "share_on_the_near_atoms": 0.72, "largest_shares": {"As77": 0.2, "Ge263": 0.14, "H264": 0.12, "As80": 0.06}}], "included_correction_for_periodic_images_eV": 0.05}, {"charge": "0", "net_spin_moment_mu_B": 0, "atoms": [{"atom": "Ge263", "bonds_angstrom": {"H264": 1.591, "As77": 2.457, "As94": 2.461, "As80": 2.47}, "bond_angles_degrees": [88.3, 88.6, 90.2, 118.5, 119.7, 121.8], "iao_charge": 0.29}, {"atom": "H264", "bonds_angstrom": {"Ge263": 1.591}, "iao_charge": -0.14}], "new_bonds_angstrom": {"As77–Ge263": 2.46, "As80–Ge263": 2.47, "As94–Ge263": 2.46, "Ge263–H264": 1.59}, "largest_move_of_a_host_atom_angstrom": {"within 5 Å": 0.23, "beyond": 0.05}, "included_correction_for_periodic_images_eV": 0.0}], "hydrogen's_vibrations_in_r²SCAN": {"charge": "+2", "stretches_with_only_that_bond's_atoms_moving_per_cm": [{"bond": "As94–H264", "length_angstrom": 1.51, "with_H": {"harmonic": 2195, "anharmonic_fundamental": 2113}, "with_D": {"harmonic": 1563, "anharmonic_fundamental": 1522}}], "harmonic_modes_of_its_H_with_all_other_atoms_held_per_cm": [614, 645, 2182], "their_zero_point_energy_eV": {"H": 0.213, "D": 0.151}}, "higher_forms_with_the_passivant": {"charge +2": {"r²SCAN": [{"eV_higher": 0.35, "net_spin_moment_mu_B": 0, "new_bonds_angstrom": {"As77–Ge263": 2.47, "As78–H264": 1.53, "As80–Ge263": 2.47, "In81–H264": 2.08, "As94–Ge263": 2.43, "As95–Ge263": 2.44, "In97–O112": 2.25, "Al143–O184": 1.81}, "broken_bonds_angstrom": {"As78–In81": 3.59, "As94–In97": 3.59, "In99–O184": 2.92, "O112–Al143": 2.7}}, {"eV_higher": 0.49, "net_spin_moment_mu_B": 0, "new_bonds_angstrom": {"As77–Ge263": 2.48, "As77–H264": 1.53, "As80–Ge263": 2.44, "In85–H264": 2.15, "As94–Ge263": 2.46, "As95–Ge263": 2.42}, "broken_bonds_angstrom": {"As77–In85": 3.55}}, {"eV_higher": 0.6, "net_spin_moment_mu_B": 0, "new_bonds_angstrom": {"Ga70–H264": 1.93, "As77–Ge263": 2.46, "As77–H264": 1.54, "As80–Ge263": 2.46, "As94–Ge263": 2.45, "As95–Ge263": 2.4}, "broken_bonds_angstrom": {"Ga70–As77": 3.46}}, {"eV_higher": 0.81, "net_spin_moment_mu_B": 0, "new_bonds_angstrom": {"As77–Ge263": 2.4, "As80–Ge263": 2.41, "As94–H264": 1.56, "As95–Ge263": 2.36}}, {"eV_higher": 0.88, "net_spin_moment_mu_B": 0, "new_bonds_angstrom": {"As77–Ge263": 2.41, "As80–H264": 1.57, "As94–Ge263": 2.39, "As95–Ge263": 2.37, "Ge263–H264": 1.9}}]}, "charge +1": {"r²SCAN": [{"eV_higher": 0.04, "net_spin_moment_mu_B": 1, "new_bonds_angstrom": {"As77–Ge263": 2.45, "As80–Ge263": 2.45, "As94–H264": 1.64, "As95–Ge263": 2.42, "Ge263–H264": 1.82}}, {"eV_higher": 0.28, "net_spin_moment_mu_B": 1, "new_bonds_angstrom": {"As77–H264": 1.51, "As80–Ge263": 2.45, "As94–Ge263": 2.43, "As95–Ge263": 2.4}}, {"eV_higher": 0.74, "net_spin_moment_mu_B": 1, "new_bonds_angstrom": {"In65–H264": 1.99, "As77–Ge263": 2.48, "As80–Ge263": 2.47, "As94–Ge263": 2.47, "As95–Ge263": 2.43}}]}, "charge 0": {"r²SCAN": [{"eV_higher": 0.32, "net_spin_moment_mu_B": 0, "new_bonds_angstrom": {"As77–Ge263": 2.51, "As80–Ge263": 2.51, "As94–H264": 1.55, "As95–Ge263": 2.53}}, {"eV_higher": 0.36, "net_spin_moment_mu_B": 0, "new_bonds_angstrom": {"As77–H264": 1.63, "As80–Ge263": 2.49, "As94–Ge263": 2.48, "As95–Ge263": 2.49, "Ge263–H264": 1.8}}, {"eV_higher": 0.42, "net_spin_moment_mu_B": 0, "new_bonds_angstrom": {"Ga70–H264": 1.64, "As77–Ge263": 2.46, "As80–Ge263": 2.48, "As94–Ge263": 2.48, "As95–Ge263": 2.43}, "broken_bonds_angstrom": {"As61–Ga70": 3.13}}]}}, "run_times": ["r²SCAN relaxation in our DFT code, 33 runs (262 to 263 atoms): 151 to 1,150 s each on 16 vCPUs (AMD EPYC, AMD EPYC 9755, Intel Xeon, Intel Xeon 6975P-C).", "search of the defect's forms with the learned potential PET-MAD, 6 runs (262 to 263 atoms): 146 to 398 s each on 16 vCPUs (AMD EPYC, Intel Xeon).", "r²SCAN single point with a search for lower states in our DFT code, 4 runs (262 to 263 atoms): 114 to 402 s each on 32 vCPUs (AMD EPYC, AMD EPYC 9755, Intel Xeon).", "r²SCAN rough single points on the proposed forms in our DFT code, 15 runs (262 to 263 atoms): 36 to 382 s each on 16 vCPUs (AMD EPYC, AMD EPYC 9755, Intel Xeon).", "r²SCAN relaxation in our DFT code, 46 runs (262 to 263 atoms): 14 to 28 s each on one H100.", "relaxations with a learned potential, and not DFT, 16 runs (262 to 263 atoms): 5 to 24 s each on one shared H100.", "r²SCAN single point with a search for lower states in our DFT code, 5 runs (262 to 263 atoms): 15 to 19 s each on one H100.", "HSE06 relaxation in our DFT code, 6 runs (262 to 263 atoms): 295 to 912 s each on 32 vCPUs (AMD EPYC, AMD EPYC 9755, Intel Xeon).", "HSE06 single point with a search for lower states in our DFT code (262 atoms): 55 s on one H200.", "HSE06 relaxation in our DFT code, 7 runs (262 to 263 atoms): 20 to 41 s each on one H100.", "HSE06 single point with a search for lower states in our DFT code, 5 runs (262 to 263 atoms): 55 to 62 s each on one H100.", "HISS single point with a search for lower states in our DFT code, 6 runs (262 to 263 atoms): 70 to 74 s each on one H100.", "TASK single point with a search for lower states in our DFT code, 5 runs (262 to 263 atoms): 16 to 19 s each on one H100.", "TASK single point with a search for lower states in our DFT code (262 atoms): 143 s on 32 vCPUs (AMD EPYC).", "r²SCAN displacements of hydrogen in our DFT code (263 atoms): 1,130 s on 16 vCPUs (Intel Xeon 6975P-C).", "HSE06 single point with a search for lower states in our DFT code, 3 runs (263 atoms): 969 to 1,308 s each on 60 vCPUs (AMD EPYC, Intel Xeon)."]}